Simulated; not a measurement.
{"formula": "FePd6Sn", "space_group": "P4/mmm", "property": "magnetic ground state among collinear orders", "method": {"name": "r²SCAN", "program": "dft", "known_error": "On metals of V to Ni other than oxides and halides in our tests, it told rightly whether a magnet has a net moment or is an antiferromagnet in 82 of 96, made strong magnets' net moments 14% too large on average, and gave moments to 13 of 22 that have no magnetic order. Its competing phases and elements may have used any of our builds. Put on one zero, their energies agreed within 0.13 meV per atom in nine of ten, but about one magnetic run in fifty ended in another state."}, "notes": ["The moments are spins alone, and a site's is that within a sphere whose radius is about 0.4 of its atom's shortest bond.", "A label such as Pd1 counts that element's sites, in the structure's order.", "The values with spin–orbit coupling rest on a further run, with no atom moved and the spins started along c. All the others leave it out.", "r²SCAN puts the magnetic metals Cr, Fe and Co too low in energy beside many of their compounds, so one that has been made can seem unstable, most of all where that element is among its competing phases.", "Plain r²SCAN's moments in the antiferromagnetic metals that we tested were about right where the measured ones are large, but 1 to 2 μB too high where those are about 2 μB or less. Plain r²SCAN also gives moments, small or large, to many metals that have no magnetic order."], "caution": "Some of these results are doubtful; see the notes after them.", "structure": {"cell": {"a": 3.95, "c": 7.805}, "sites": [["Fe", "1a", 0, 0, 0], ["Pd", "1c", 0.5, 0.5, 0], ["Pd", "1d", 0.5, 0.5, 0.5], ["Pd", "4i", 0, 0.5, 0.2394], ["Sn", "1b", 0, 0, 0.5]], "relaxed_in": "r²SCAN", "starting_structure": "a calculated one from the Alexandria database"}, "values": {"magnetic_order": "antiferromagnetic", "kind_of_order_is_decided_in_this_method": true, "net_moment_μB_per_formula_unit": 0.0, "site_moments_μB": {"Fe": [3.62, -3.62], "Pd1": [0.24, -0.24], "Pd3": [0.18, -0.18]}, "with_spin_orbit": {"sizes_of_spin_moments_μB": {"Fe": 3.62, "Pd": {"from": 0.0, "to": 0.24}}}, "without_it_on_the_same_k_points": {"sizes_of_spin_moments_μB": {"Fe": 3.63, "Pd": {"from": 0.0, "to": 0.24}}}, "list_of_orders": [{"order": "the ground state's order (spins opposed in none of the Fe–Fe pairs at 3.95 Å and all at 7.80 Å)", "energy_meV_per_magnetic_atom": -14.0}, {"order": "spins opposed in half of the Fe–Fe pairs at 3.95 Å and all at 7.80 Å", "energy_meV_per_magnetic_atom": -5.7}, {"order": "parallel spins", "energy_meV_per_magnetic_atom": 0}, {"order": "spins opposed in half of the Fe–Fe pairs at 3.95 Å and none at 7.80 Å", "energy_meV_per_magnetic_atom": 16.2}, {"order": "spins opposed in all of the Fe–Fe pairs at 3.95 Å and all at 7.80 Å", "energy_meV_per_magnetic_atom": 29}]}, "ground_state": {"method": "r²SCAN", "program": "dft", "energy_above_hull_meV_per_atom": 20}, "notes_on_the_results": {"notes": ["By their coarse meshes of k-points, the list's energies can be several meV off.", "Spins are parallel out to 5.59 Å, and opposed in all of the Fe–Fe pairs at 7.80 Å and in none at 7.90 Å. The spins form alternating (001) layers, 7.8 Å apart.", "This is the lowest state found from seven collinear starts. The list's distances and energies, per Fe, are from rougher runs with fewer k-points, on the structure relaxed from parallel spins. With the full k-points, and relaxed only where that promised a gain, this state lies 8.3 meV per Fe below parallel spins. Relaxing this order promised next to no gain, so its structure is the one to which the parallel start relaxed. The list leaves out further states, from +50 up."]}}